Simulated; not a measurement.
{"formula": "La2IrGe3", "space_group": "Fmmm", "property": "Bader charges", "method": {"name": "r²SCAN, with Bader's analysis of the density", "program": "our DFT code", "known_error": "In our tests on over 100 crystals, our DFT code's and VASP's mean charges of an element differed by 0.01 e in the median, and by about 0.3 e at most, in perchlorates, where our DFT code's match a calculation with all the electrons."}, "notes": ["Sites are numbered by element in the order of the structure's list, and are given only where an element's atoms differ by 0.05 e or more.", "A Bader charge is not an oxidation state: in a salt it's usually smaller, and in an alloy it also counts how the atoms share the space.", "Our own script averages the atoms' charges, and gives any maximum of the density on a bond between two like atoms of a non-metal or metalloid to those atoms.", "Electrons between the atoms, as in an electride, count as an atom's unless the density has a maximum there.", "The values leave out spin–orbit coupling."], "structure": {"cell": {"a": 8.581, "b": 8.729, "c": 14.757}, "sites": [["La", "8f", 0.25, 0.25, 0.25], ["La", "8h", 0, 0.2442, 0], ["Ir", "8i", 0, 0, 0.1648], ["Ge", "8i", 0, 0, 0.3301], ["Ge", "16n", 0.2487, 0, 0.0849]], "relaxed_in": "r²SCAN", "starting_structure": "a calculated one from the Alexandria database"}, "values": {"mean_charges_e": {"La": 1.58, "Ir": -1.38, "Ge": -0.59}, "charges_of_unlike_sites_e": {"La1": 1.62, "La2": 1.54, "Ge1": -0.56, "Ge2": -0.61}, "mean_basin_volumes_Å3": {"La": 22.2, "Ir": 26.8, "Ge": 22.3}}, "ground_state": {"method": "r²SCAN", "program": "our DFT code", "energy_above_hull_meV_per_atom": 0, "magnetic_order": "none"}, "run_times": {"this_property": ["Our DFT code, r²SCAN single point with Bader charges (12 atoms, 360 k-points): 18 s on 16 vCPUs (AMD EPYC)."]}}